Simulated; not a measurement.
{"formula": "Sr2MgMoO6", "space_group": "I4/m", "property": "dielectric response", "method": {"name": "r²SCAN perturbation theory, at 0 K", "program": "dft", "known_error": "In our tests against measurements, in r²SCAN, electronic permittivities under 5, in transition metals' compounds, were typically 10% off (4 crystals), and static ones from 20 to 40 were 16% off (20, mostly measured at room temperature)."}, "notes": ["The indices and the reflectance, at normal incidence, hold well below the gap and above the vibrations, and the polarisability is by Clausius and Mossotti's relation. A single permittivity is a mean over directions, and the single index and the reflectance follow from the mean electronic permittivity. The principal indices are listed lowest first, and the birefringence is their spread.", "Tensors have x along a and y in the plane of a and b, and a Born tensor is that of the atom at its site's listed position, with a row for each direction of the field. An element's sites are numbered in the structure's order.", "The listed frequencies are harmonic, at Γ and transverse, with each degenerate set given once. Stability away from Γ wasn't calculated.", "The remaining notes are on the crystal's structure and ground state.", "A measured crystal that otherwise matches it is reported with a distortion to a lower symmetry, which the calculated one lacks.", "The gap in r²SCAN is typically 20 to 30% too narrow, by our tests."], "values": {"static_permittivity": 23.4, "electronic_permittivity": 4.41, "ionic_permittivity": 19.0, "refractive_index": 2.1, "principal_refractive_indices": [2.099, 2.099, 2.105], "birefringence": 0.007, "reflectance_below_the_gap": 0.126, "electronic_polarisability_Å3_per_formula_unit": 15.6, "static_permittivity_tensor": [[24.7, 0, 0], [0, 24.7, 0], [0, 0, 21.0]], "electronic_permittivity_tensor": [[4.41, 0, 0], [0, 4.41, 0], [0, 0, 4.43]], "born_charges_e": [{"site": "Sr", "mean": 2.54, "tensor": [[2.5, -0.09, 0], [0.09, 2.5, 0], [0, 0, 2.62]]}, {"site": "Mg", "mean": 2.91, "tensor": [[2.9, 0.22, 0], [-0.22, 2.9, 0], [0, 0, 2.92]]}, {"site": "Mo", "mean": 6.92, "tensor": [[6.93, 0.06, 0], [-0.06, 6.93, 0], [0, 0, 6.9]]}, {"site": "O1", "mean": -2.48, "tensor": [[-1.82, -0.07, 0], [0.07, -1.82, 0], [0, 0, -3.79]]}, {"site": "O2", "mean": -2.49, "tensor": [[-3.22, -0.96, 0], [-0.97, -2.38, 0], [0, 0, -1.87]]}], "infrared_active_frequencies_cm-1": [136, 162, 242, 308, 310, 380, 385, 626, 628], "permittivity_that_each_adds": [7.29, 2.21, 0.43, 4.8, 2.92, 0.0, 0.14, 0.85, 0.39], "other_optical_frequencies_cm-1": [33, 137, 143, 160, 263, 450, 450, 561, 567, 823], "highest_polar_longitudinal_frequency_cm-1": 768}, "structure": {"cell": {"a": 5.559, "c": 7.96}, "sites": [["Sr", "4d", 0, 0.5, 0.25], ["Mg", "2a", 0, 0, 0], ["Mo", "2b", 0, 0, 0.5], ["O", "4e", 0, 0, 0.259], ["O", "8h", 0.2239, 0.2946, 0]], "relaxed_in": "r²SCAN", "starting_structure": "a calculated one from the Materials Project"}, "ground_state": {"method": "r²SCAN", "program": "dft", "energy_above_hull_meV_per_atom": 0, "magnetic_order": "none"}, "notes_on_the_results": {"notes": ["Of the 19.0 that the ions add to the mean permittivity, 7.29 comes from the vibration at 136 cm⁻¹ (kinetic energy 53% Sr, 30% O and 14% Mo), 4.80 from that at 308 cm⁻¹ (47% O, 27% Mo and 25% Mg) and 2.92 from that at 310 cm⁻¹ (50% O, 25% Mg and 24% Mo). The polar vibrations' mean frequency, weighted by what each adds and taken over inverse squares, is 183 cm⁻¹.", "The lowest optical vibration's kinetic energy is 95% O, and the highest one's 100% O.", "The structure's symmetry forbids piezoelectricity."]}, "run_times": {"this_property": ["r²SCAN DFPT Γ-point phonons, permittivity and Born charges with their ground state (10 atoms, 5×5×5 k-mesh, 5×5×5 k-mesh for the density and further k-points of its own for the field's response): 13 s on 16 vCPUs (AMD EPYC)."]}}